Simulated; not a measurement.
{"formula": "Zr4Co2In3Ga2", "space_group": "P2/m", "property": "relaxed structure and formation energy", "method": {"name": "r²SCAN", "program": "dft", "known_error": "On magnetic metals in our tests, it missed measured formation enthalpies by 0.08 eV per atom and volumes by 2% on average. Its competing phases and elements may have used any of our builds. Put on one zero, their energies agreed within 0.13 meV per atom in nine of ten, but about one magnetic run in fifty ended in another state."}, "notes": ["A learned potential took the relaxation's first steps, and DFT finished it. No distortion of lower symmetry was looked for, except any that an order of spins or orbitals brings, so the crystal may be unstable against one.", "The hull is built from a list of measured and predicted phases of these elements, in the same method. Most of those were relaxed by a learned potential and then loosely by DFT, which in a few left the potential's cell as it was.", "In our tests the cohesive energies of 22 transition metals missed by 0.4 eV per atom on average, and a compound carries its elements' errors in proportion.", "The states at the Fermi level are averaged over about 0.1 eV.", "A label such as Zr1 counts that element's sites, in the structure's order.", "Our list of phases has no other structure of this formula, so none was compared.", "r²SCAN puts the magnetic metals Cr, Fe and Co too low in energy beside many of their compounds, so one that has been made can seem unstable, most of all where that element is among its competing phases. In our tests, the formation energies of CoSb, Co₂P, Zr₂Co, HfCo₂, FeGe, FeSi and Cr₃Si lay about 0.1 to 0.2 eV per atom above measured ones, but those of Pt's alloys with Cr or Fe (CrPt₃, FePt, FePt₃ and Fe₃Pt) lay about as far below.", "r²SCAN can give a metal moments that are too large, or that the real one lacks, and can choose the wrong order."], "structure": {"cell": {"a": 7.351, "b": 3.248, "c": 8.814, "beta": 92.67}, "sites": [["Zr", "2m", 0.2942, 0, 0.5702], ["Zr", "2m", 0.3344, 0, 0.1364], ["Co", "2n", 0.4311, 0.5, 0.3609], ["In", "1b", 0, 0.5, 0], ["In", "2n", 0.0516, 0.5, 0.3297], ["Ga", "2n", 0.3405, 0.5, 0.8528]], "relaxed_in": "r²SCAN", "before_relaxation": {"source": "a calculated one, made by putting other elements into a structure from the Materials Project or the Crystallography Open Database and relaxing it with the learned potential PET-OMat", "space_group": "P2/m", "cell": {"a": 7.356, "b": 3.295, "c": 8.812, "beta": 92.7}, "sites": [["Zr", "2m", 0.2981, 0, 0.5747], ["Zr", "2m", 0.3331, 0, 0.1435], ["Co", "2n", 0.4329, 0.5, 0.3608], ["In", "1b", 0, 0.5, 0], ["In", "2n", 0.0508, 0.5, 0.3336], ["Ga", "2n", 0.3431, 0.5, 0.858]]}}, "values": {"formation_energy_eV_per_atom": -0.441, "energy_above_hull_meV_per_atom": 47, "cohesive_energy_eV_per_atom": 4.54, "band_gap_eV": 0.0, "states_at_fermi_level_per_eV_per_atom": 0.37, "unenhanced_sommerfeld_coefficient_mJ_per_K2_per_mol_of_atoms": 0.88, "density_g_per_cm3": 7.64, "volume_Å3_per_atom": 19.11, "magnetic_order": "antiferromagnetic", "kind_of_order_is_decided_in_this_method": true, "net_moment_μB_per_formula_unit": 0.0, "dimensions_of_bonding": 3, "is_polar": false, "nearest_neighbours_Å": {"Co–Ga": 2.58, "Zr–Co": 2.63, "Co–In": 2.79, "In–Ga": 2.87}, "neighbours": {"Zr1": "4 Co (2 at 2.64 and 2 at 2.69 Å), 2 Ga at 2.98 Å, 4 In (2 at 3.16 and 2 at 3.18 Å) and 3 Zr (2 at 3.25 and 1 at 3.32 Å)", "Zr2": "2 Co at 2.63 Å, 4 Ga (2 at 2.89 and 2 at 2.98 Å), 4 In (2 at 3.14 and 2 at 3.19 Å) and 3 Zr (2 at 3.25 and 1 at 3.50 Å)", "Co": "1 Ga at 2.58 Å, 1 Co at 2.61 Å, 6 Zr (2 at 2.63, 2 at 2.64 and 2 at 2.69 Å) and 1 In at 2.79 Å", "In1": "2 Ga at 2.87 Å, 4 In (2 at 2.91 and 2 at 3.25 Å) and 4 Zr at 3.14 Å", "In2": "1 Co at 2.79 Å, 4 In (1 at 2.91, 1 at 3.13 and 2 at 3.25 Å), 6 Zr (2 at 3.16, 2 at 3.18 and 2 at 3.19 Å) and 1 Ga at 3.23 Å", "Ga": "1 Co at 2.58 Å, 2 In at 2.87 and 3.23 Å, 6 Zr (2 at 2.89 and 4 at 2.98 Å) and 2 Ga at 3.25 Å"}, "lowest_mixture_of_other_formulas": [{"formula": "Zr4Co2In5", "space_group": "P2/m", "share_of_atoms": 0.333, "formation_energy_eV_per_atom": -0.404, "structure_is_from": "the Materials Project"}, {"formula": "ZrGa", "space_group": "I4_1/amd", "share_of_atoms": 0.242, "formation_energy_eV_per_atom": -0.724, "structure_is_from": "the Materials Project"}, {"formula": "Co2ZrGa", "space_group": "Fm-3m", "share_of_atoms": 0.242, "formation_energy_eV_per_atom": -0.434, "structure_is_from": "the Materials Project"}, {"formula": "ZrIn2", "space_group": "I4_1/amd", "share_of_atoms": 0.182, "formation_energy_eV_per_atom": -0.4, "structure_is_from": "the Materials Project"}], "energy_above_that_mixture_meV_per_atom": 47}, "notes_on_the_results": {"notes": ["The formation energy is relative to ω-Zr (lower in r²SCAN than its usual form), ferromagnetic fcc Co (lower in r²SCAN than its usual form), tetragonal In and α-Ga."]}, "run_times": {"relaxation_and_ground_state": ["The learned potential PET-OMat, first guess at the structure, which DFT may not use (11 atoms): 7 s on 4 vCPUs (Intel Xeon).", "r²SCAN single point, 22 runs: from 8 s (11 atoms, 40 k-points, spin-polarised) to 6.3 min (22 atoms, 108 k-points, spin-polarised, light settings) on 4 vCPUs, summing to 37 min.", "r²SCAN single point (11 atoms, 440 k-points, spin-polarised): 31 s on 16 vCPUs (AMD EPYC).", "r²SCAN relaxation (11 atoms, 180 k-points, spin-polarised, 6 steps): 5 s on one H100 GPU.", "r²SCAN relaxation (22 atoms, 108 k-points, spin-polarised, 6 steps): 57 s on 16 vCPUs (AMD EPYC).", "r²SCAN single point with band energies (22 atoms, 240 k-points, bands at 179 k-points, spin-polarised): 83 s on 16 vCPUs (AMD EPYC).", "Together these used 3.2 vCPU-hours and 5 s of an H100."]}}